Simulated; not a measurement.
{"formula": "Sr2ZnSi2O7", "space_group": "P-42_1m", "property": "lattice thermal conductivity", "of": {"temperature_K": 600}, "method": {"name": "the phonons' Boltzmann equation with three-phonon, four-phonon and isotope scattering, and wave-like tunnelling between branches, on forces from r²SCAN", "program": "The DFT code, phono3py 4.13 and FourPhonon 1.3, with our own scripts for the force constants", "known_error": "In our test of r²SCAN near 300 K on 7 crystals with such strongly damped phonons, it was typically a factor of 1.4 from the measured value, and mostly too low."}, "notes": ["The crystal is taken as perfectly ordered, and any mixing of its elements on one kind of site, as in a solid solution, would usually lower the conductivity, and greatly if their masses differ widely.", "The conductivity is a mean over directions, for the perfect lattice as it is at 0 K, whether or not that survives to this temperature.", "The force constants were fitted to the forces in 58 randomly displaced supercells, with Born charges found by perturbation theory with r²SCAN.", "The strongest bonds set the cubic forces' share, which says little of a loosely held atom.", "The carriers' medians are weighted by the heat that each mode carries, and that of the free path needn't be the product of the other two. These medians follow whichever modes still carry the heat, so more scattering can raise them.", "Branches are counted from the lowest at each wavevector.", "The phonons' mesh has 225 wavevectors, and a listed mode's share of the heat is that of all its equivalent wavevectors together. The modes nearest Γ also stand for the longer waves that the mesh misses, so their shares, and those of the lowest frequencies, depend on the mesh. The four-phonon rates are sampled at random, so the lifetime and share of a mode that is scattered mostly that way can be far off.", "Tunnelling between branches is in the conductivity, and is left out of the shares of the heat and of the medians.", "The grains' walls are taken to scatter every phonon. The values by axis within one grain have the bulk crystal's tunnelling.", "An element's sites are numbered in the order in which the structure lists them.", "Wavevectors q are in the reciprocal axes of the conventional cell.", "The remaining notes are on the crystal's structure and ground state.", "The gap in r²SCAN is typically 20 to 30% too narrow, by our tests."], "caution": "Some of these results are doubtful; see the notes after them.", "structure": {"cell": {"a": 8.002, "c": 5.169}, "sites": [["Sr", "4e", 0.1655, 0.6655, 0.4931], ["Zn", "2a", 0, 0, 0], ["Si", "4e", 0.3613, 0.8613, 0.0529], ["O", "2c", 0, 0.5, 0.8393], ["O", "4e", 0.3603, 0.8603, 0.7432], ["O", "8f", 0.0799, 0.1903, 0.8012]], "relaxed_in": "r²SCAN", "starting_structure": "a calculated one from the Materials Project"}, "values": {"conductivity_W_per_m_K": 1.4, "conductivity_by_axis_W_per_m_K": {"a": 1.6, "b": 1.6, "c": 1.2}, "isotopically_pure_conductivity_W_per_m_K": 1.4, "conductivity_in_100_nm_grains_W_per_m_K": 1.3, "conductivity_by_axis_within_one_100_nm_grain_W_per_m_K": {"a": 1.4, "b": 1.4, "c": 1.1}, "frequency_below_which_heat_is_carried_in_100_nm_grains_cm-1": {"50%": 56, "90%": 267}, "percent_of_heat_by_the_lowest_three_branches_in_100_nm_grains": 70, "lattice_thermal_diffusivity_mm2_per_s": 0.54, "isochoric_heat_capacity_MJ_per_m3_K": 2.68, "heat_carriers": {"median_free_path_nm": 14, "median_speed_km_per_s": 3.1, "median_lifetime_ps": 4.7, "percent_of_heat_capacity_that_carries_half_the_heat": 0.32}, "frequency_below_which_heat_is_carried_cm-1": {"50%": 48, "90%": 210}, "percent_of_heat_by_frequency_cm-1": {"0 to 50": 47, "50 to 100": 33, "100 to 150": 5, "150 to 200": 4, "200 to 250": 2, "250 to 300": 1, "300 to 350": 1, "350 to 400": 0, "400 to 450": 0, "450 to 500": 2, "over 500": 5}, "percent_of_heat_by_branch": {"1": 23, "2": 35, "3": 18, "4": 3, "5": 0, "6": 1, "7 to 72": 20}, "modes_that_carry_the_most_heat": [{"branch": 2, "at": "q = (1/5, 0, 0)", "equivalent_wavevectors": 4, "frequency_cm-1": 31, "speed_km_per_s": 3.5, "lifetime_ps": 24, "percent_of_heat": 14.4}, {"branch": 1, "at": "q = (1/5, 0, 1/9)", "equivalent_wavevectors": 8, "frequency_cm-1": 36, "speed_km_per_s": 3.1, "lifetime_ps": 12, "percent_of_heat": 8.8}, {"branch": 3, "at": "q = (1/5, 0, 0)", "equivalent_wavevectors": 4, "frequency_cm-1": 50, "speed_km_per_s": 5.4, "lifetime_ps": 5.5, "percent_of_heat": 7.9}, {"branch": 2, "at": "q = (1/5, 0, 1/9)", "equivalent_wavevectors": 8, "frequency_cm-1": 38, "speed_km_per_s": 3.3, "lifetime_ps": 6.2, "percent_of_heat": 5.2}, {"branch": 3, "at": "q = (0, 0, 1/9)", "equivalent_wavevectors": 2, "frequency_cm-1": 44, "speed_km_per_s": 5.9, "lifetime_ps": 7.2, "percent_of_heat": 4.9}, {"branch": 2, "at": "q = (1/5, 1/5, 1/9)", "equivalent_wavevectors": 8, "frequency_cm-1": 46, "speed_km_per_s": 3.0, "lifetime_ps": 5.5, "percent_of_heat": 3.5}, {"branch": 1, "at": "q = (1/5, 1/5, 0)", "equivalent_wavevectors": 4, "frequency_cm-1": 37, "speed_km_per_s": 2.9, "lifetime_ps": 7.8, "percent_of_heat": 2.7}, {"branch": 3, "at": "q = (1/5, 1/5, 0)", "equivalent_wavevectors": 4, "frequency_cm-1": 72, "speed_km_per_s": 4.8, "lifetime_ps": 2.9, "percent_of_heat": 2.6}], "heat_capacity_weighted_anharmonic_linewidth_percent_of_frequency": 6.9, "cubic_forces_at_classical_thermal_displacements_percent_of_harmonic": 20, "four_phonon_percent_of_heat_carrying_phonons_scattering": 19, "tunnelling_percent_of_conductivity": 37}, "ground_state": {"method": "r²SCAN", "program": "dft", "energy_above_hull_meV_per_atom": 0, "magnetic_order": "none"}, "notes_on_the_results": {"notes": ["The conductivity would be 17% higher without four-phonon scattering, and unchanged in the relaxation-time approximation.", "Our own correction for the longest sound waves, which phono3py's mesh samples poorly, gives 14% of the conductivity.", "Tunnelling isn't calculated again for the mean values without four-phonon scattering, with one isotope of each element and in grains, but is held at 0.53 W/(m K).", "By the fitted force constants, the lowest optical mode at Γ is 75 cm⁻¹, moving the atoms mostly perpendicular to c, with 90% of its kinetic energy on Sr; and the lowest mode of the waves that double the cell, at X, is 60 cm⁻¹, with 45% of its kinetic energy on Sr, 30% on O (18% on O3), 15% on Zn and 10% on Si.", "At 600 K its phonons are strongly damped. Heat then also shifts their frequencies, which is left out, and can change the value by a third or more.", "A separate calculation of its harmonic spectrum, by frozen waves, found no imaginary mode at its own wavevectors."]}, "run_times": {"this_property": ["Drawing of randomly displaced supercells: 2 s on 4 vCPUs (AMD EPYC).", "r²SCAN single point, 62 runs: from 9 s (96 atoms, 2 k-points) to 50 s (120 atoms, 2×2×2 k-mesh) on 16 vCPUs (AMD EPYC), summing to 16 min.", "r²SCAN DFPT permittivity and Born charges with their ground state (24 atoms, 24 k-points, further k-points of its own for the field's response): 17 s on 16 vCPUs (AMD EPYC).", "phono3py and FourPhonon, phonon Boltzmann transport with three-phonon scattering and randomly sampled four-phonon processes, after a fit of force constants to given forces (24 atoms, 225 three-phonon q-points): 3.5 min on 16 vCPUs (AMD EPYC).", "Together these used 5.4 vCPU-hours."]}}